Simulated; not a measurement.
{"formula": "Ag6TaF12", "space_group": "R-3", "property": "phonon spectrum", "method": {"name": "harmonic phonons by finite displacements in r²SCAN", "program": "The DFT code for the forces and phonopy 4.13 for the interpolation, with our own scripts for the force constants and sums", "known_error": "In our tests on crystals that r²SCAN makes magnetic metals, the highest optical frequency at Γ, without any longitudinal shift, was typically 4% from the measured one and at worst 19% (12 crystals), but it gave a stable ferromagnet (hcp Co) a large imaginary mode in two programs."}, "notes": ["The force constants are from frozen waves at 4 distinct wavevectors, on a superlattice that is at least 13 Å across.", "The k-mesh stands for a supercell 46 Å across, and not the 48 or more that we aim at in a metal, to keep within our limits on one calculation's memory and time. The softest waves were calculated again with more k-points.", "The electrons are smeared by 0.15 eV, which weakens any anomaly that comes from the Fermi surface.", "The sums over the modes are given whether or not the crystal survives to each temperature, and leave out anharmonicity, thermal expansion, the electrons' part and the spins' part.", "The k-points can move a metal's low modes far: in our tests a denser mesh raised one by half in one metal, and made a large imaginary one real in another.", "The spectrum is that of this magnetic state, and weak moments that the real metal lacks could hide an instability.", "An instability that the Fermi surface causes between the calculated wavevectors could be missed, as could a weak one to a uniform strain.", "The Debye temperature is that of a Debye spectrum with the same mean frequency, and can lie far from the usual one, which rests on the sound waves.", "Wavevectors q are in the reciprocal axes of the conventional cell. After ≡ comes the shortest equivalent one.", "The values leave out spin–orbit coupling.", "The remaining notes are on the crystal's structure and ground state.", "Without a U, r²SCAN can turn an insulating oxide or halide with moments into a metal.", "r²SCAN can give a metal moments that are too large, or that the real one lacks, and can choose the wrong order."], "caution": "Some of these results are doubtful; see the notes after them.", "values": {"has_imaginary_modes": false, "highest_frequency_cm-1": 679, "optical_frequencies_at_gamma_cm-1": [44, 47, 47, 48, 48, 48, 48, 50, 50, 59, 59, 66, 69, 71, 71, 89, 104, 104, 107, 121, 121, 123, 132, 132, 141, 150, 150, 152, 152, 163, 199, 199, 205, 205, 207, 207, 209, 220, 228, 253, 261, 261, 266, 295, 295, 324, 324, 366, 551, 552, 552, 575, 575, 679], "frequencies_at_zone_boundary_cm-1": {"q = (1/2, 0, 1/2)": [20, 28, 31, 35, 40, 40, 45, 46, 47, 51, 53, 55, 60, 62, 63, 69, 69, 75, 86, 94, 104, 107, 120, 130, 131, 132, 134, 143, 146, 146, 150, 157, 158, 189, 194, 205, 207, 209, 212, 213, 216, 234, 254, 260, 261, 264, 280, 296, 333, 346, 352, 551, 552, 564, 569, 575, 678], "q = (0, 1/2, 1)": [21, 25, 29, 31, 36, 38, 40, 48, 50, 52, 55, 60, 61, 64, 66, 71, 71, 75, 79, 91, 103, 114, 118, 125, 125, 128, 138, 148, 148, 151, 152, 152, 157, 187, 193, 198, 202, 209, 212, 217, 219, 232, 257, 260, 261, 265, 290, 295, 334, 348, 351, 551, 563, 565, 566, 572, 677], "q = (0, 0, 3/2) ≡ (0, 1, 1/2)": [23, 28, 28, 39, 39, 41, 45, 46, 46, 51, 52, 52, 53, 53, 56, 76, 76, 82, 87, 87, 89, 122, 124, 132, 132, 132, 132, 144, 144, 148, 152, 152, 159, 178, 178, 205, 205, 211, 211, 211, 213, 241, 254, 261, 261, 264, 305, 305, 328, 328, 363, 564, 564, 566, 566, 567, 677]}, "dispersion_cm-1": {"(ζ, 0, 0)": {"ζ = 0": [0, 0, 0, 44, 47, 47, 48, 48, 48, 48, 50, 50, 59, 59, 66, 69, 71, 71, 89, 104, 104, 107, 121, 121, 123, 132, 132, 141, 150, 150, 152, 152, 163, 199, 199, 205, 205, 207, 207, 209, 220, 228, 253, 261, 261, 266, 295, 295, 324, 324, 366, 551, 552, 552, 575, 575, 679], "ζ = 3/4*": [22, 24, 26, 33, 38, 40, 41, 45, 50, 53, 55, 58, 60, 62, 64, 70, 73, 80, 83, 89, 98, 115, 121, 124, 126, 133, 134, 147, 148, 150, 152, 157, 158, 184, 191, 202, 203, 207, 211, 212, 217, 239, 251, 261, 261, 266, 292, 300, 331, 335, 360, 556, 557, 564, 569, 572, 677], "ζ = 3/2": [21, 25, 29, 31, 36, 38, 40, 48, 50, 52, 55, 60, 61, 64, 66, 71, 71, 75, 79, 91, 103, 114, 118, 125, 125, 128, 138, 148, 148, 151, 152, 152, 157, 187, 193, 198, 202, 209, 212, 217, 219, 232, 257, 260, 261, 265, 290, 295, 334, 348, 351, 551, 563, 565, 566, 572, 677]}, "(ζ, ζ, 0)": {"ζ = 0": [0, 0, 0, 44, 47, 47, 48, 48, 48, 48, 50, 50, 59, 59, 66, 69, 71, 71, 89, 104, 104, 107, 121, 121, 123, 132, 132, 141, 150, 150, 152, 152, 163, 199, 199, 205, 205, 207, 207, 209, 220, 228, 253, 261, 261, 266, 295, 295, 324, 324, 366, 551, 552, 552, 575, 575, 679], "ζ = 1/3*": [18, 19, 31, 34, 35, 40, 41, 46, 50, 52, 57, 59, 61, 63, 66, 69, 74, 75, 82, 87, 101, 118, 120, 121, 125, 126, 136, 146, 149, 150, 153, 155, 159, 193, 194, 195, 206, 209, 211, 215, 220, 230, 255, 261, 261, 265, 286, 291, 342, 343, 349, 551, 559, 560, 571, 573, 678], "ζ = 1/2": [21, 25, 29, 31, 36, 38, 40, 48, 50, 52, 55, 60, 61, 64, 66, 71, 71, 75, 79, 91, 103, 114, 118, 125, 125, 128, 138, 148, 148, 151, 152, 152, 157, 187, 193, 198, 202, 209, 212, 217, 219, 232, 257, 260, 261, 265, 290, 295, 334, 348, 351, 551, 563, 565, 566, 572, 677]}, "(0, 0, ζ)": {"ζ = 0": [0, 0, 0, 44, 47, 47, 48, 48, 48, 48, 50, 50, 59, 59, 66, 69, 71, 71, 89, 104, 104, 107, 121, 121, 123, 132, 132, 141, 150, 150, 152, 152, 163, 199, 199, 205, 205, 207, 207, 209, 220, 228, 253, 261, 261, 266, 295, 295, 324, 324, 366, 551, 552, 552, 575, 575, 679], "ζ = 3/4*": [21, 21, 34, 34, 40, 40, 45, 45, 45, 54, 54, 56, 59, 59, 63, 75, 75, 78, 84, 95, 95, 117, 122, 127, 127, 134, 134, 146, 146, 148, 152, 152, 160, 189, 189, 204, 204, 208, 211, 211, 214, 235, 253, 261, 261, 267, 300, 300, 326, 326, 365, 556, 556, 557, 572, 572, 678], "ζ = 3/2": [23, 28, 28, 39, 39, 41, 45, 46, 46, 51, 52, 52, 53, 53, 56, 76, 76, 82, 87, 87, 89, 122, 124, 132, 132, 132, 132, 144, 144, 148, 152, 152, 159, 178, 178, 205, 205, 211, 211, 211, 213, 241, 254, 261, 261, 264, 305, 305, 328, 328, 363, 564, 564, 566, 566, 567, 677]}}, "density_of_states": {"bin_width_cm-1": 40, "percent_of_modes": [9, 22, 7, 19, 4, 12, 7, 4, 5, 0, 0, 0, 0, 4, 5, 0, 2]}, "mean_frequency_cm-1": 190, "mean_frequency_by_element_cm-1": {"Ag": 89, "Ta": 165, "F": 243}, "debye_temperature_of_the_mean_frequency_K": 365, "widest_gap_cm-1": 185, "branch_groups": [{"branches": 33, "range_cm-1": [0, 163], "kinetic_energy_percent": {"Ag": 50, "F": 44}}, {"branches": 9, "range_cm-1": [178, 243], "kinetic_energy_percent": {"F": 87}}, {"branches": 4, "range_cm-1": [251, 267], "kinetic_energy_percent": {"F": 97}}, {"branches": 2, "range_cm-1": [280, 305], "kinetic_energy_percent": {"F": 84, "Ag": 16}}, {"branches": 3, "range_cm-1": [324, 366], "kinetic_energy_percent": {"F": 84, "Ag": 16}}, {"branches": 5, "range_cm-1": [551, 575], "kinetic_energy_percent": {"F": 90}}, {"branches": 1, "range_cm-1": [677, 679], "kinetic_energy_percent": {"F": 100}}], "zero_point_energy_meV_per_atom": 35.4, "vibrational_free_energy_meV_per_atom": {"50 K": 34, "100 K": 28, "200 K": 4, "298 K": -30, "600 K": -175, "1000 K": -426}, "vibrational_entropy_J_per_K_mol_atoms": {"50 K": 7.3, "100 K": 16.0, "200 K": 28.6, "298 K": 37.3, "600 K": 53.8, "1000 K": 66.3}, "isochoric_heat_capacity_J_per_K_mol_atoms": {"50 K": 9.4, "100 K": 15.6, "200 K": 20.6, "298 K": 22.6, "600 K": 24.2, "1000 K": 24.7}, "isochoric_specific_heat_at_298_K_J_per_g_K": 0.406, "mean_on_site_force_constant_N_per_m": {"Ag": 80, "Ta": 651, "F": 97}, "rms_displacement_along_one_axis_at_298_K_Å": null, "rms_displacement_along_one_axis_at_0_K_Å": null, "rms_displacement_by_axis_at_298_K_Å": null}, "structure": {"cell": {"a": 10.246, "c": 9.966}, "sites": [["Ag", "18f", 0.0296, 0.2393, 0.6376], ["Ta", "3a", 0, 0, 0], ["F", "18f", 0.0145, 0.2306, 0.3935], ["F", "18f", 0.0586, 0.1733, 0.8902]], "relaxed_in": "r²SCAN", "starting_structure": "a calculated one from the Alexandria database"}, "ground_state": {"method": "r²SCAN", "program": "dft", "energy_above_hull_meV_per_atom": 52, "magnetic_order": "ferromagnetic", "kind_of_order_is_decided_in_this_method": false}, "notes_on_the_results": {"notes": ["The zone's boundary is listed only where a wave doubles the cell. The softest mode there has 54% of its kinetic energy on Ag, 24% on Ta and 22% on F, and moves the atoms mostly perpendicular to c.", "Every element moves unusually far, at least in one direction, so the interpolation may have made a sound branch too soft. So the displacements are unsettled and may be far off, and the sums at 50 to 200 K are less sure than the rest.", "It's calculated as a metal, without LO–TO splitting, so if the real crystal has a gap, the top of each band of modes may be too low.", "The forces are those of its calculated ferromagnetic order at 0 K.", "The dispersion's lines are in the reciprocal axes of the conventional cell, and run from Γ up to the wave that doubles the primitive cell. A point with * is interpolated, which is least sure for the lowest branches, and can make a real mode imaginary. Here the interpolation may well make the lowest modes too soft.", "The remaining notes are on the crystal's structure and ground state.", "The magnetic order is undecided, since a rougher run with opposed spins, which are slight within the atomic spheres, ended near or below parallel spins and wasn't followed up.", "The ground state's Fermi level lies about 0.2 eV below a gap of about 1.5 eV, with 1 hole between them for every 19 atoms."]}, "run_times": {"this_property": ["r²SCAN single point, 93 runs (spin-polarised): from 82 s (19 atoms, 648 k-points) to 10 min (38 atoms, 144 k-points) on 16 vCPUs (Intel Xeon), summing to 8.5 h.", "r²SCAN single point, 71 runs (38 atoms, 324 k-points, spin-polarised): 2.7 to 11 min each on 32 vCPUs, summing to 9.2 h.", "phonopy, phonon spectrum and thermal properties from given force constants (19 atoms): 2 s on 4 vCPUs (AMD EPYC).", "phonopy, phonon density of states from given force constants (19 atoms): 2 s on 4 vCPUs (AMD EPYC).", "phonopy, phonon dispersion from given force constants (19 atoms): 1 s on 4 vCPUs (AMD EPYC).", "Together these used 431 vCPU-hours."]}}